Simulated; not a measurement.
{"material": "Sr₀.₅Pb₀.₅SnO₃/BaZr₀.₅Sn₀.₅O₃ on Sr₀.₅Pb₀.₅SnO₃(001)", "family": "junctions of perovskite oxides", "design": {"substrate": "Sr0.5Pb0.5SnO3", "face": "001", "first": "Sr0.5Pb0.5SnO3", "second": "BaZr0.5Sn0.5O3"}, "junction": "Sr₀.₅Pb₀.₅SnO₃/BaZr₀.₅Sn₀.₅O₃ on Sr₀.₅Pb₀.₅SnO₃(001)", "structure": "perovskite", "substrate": "Sr₀.₅Pb₀.₅SnO₃", "face": "(001)", "method": {"program": "dft", "version": "0.2.0 for most permittivities and relaxations of superlattices", "settings": "PAW at 520 eV. Each layer is relaxed in r²SCAN as a strained bulk crystal. Its band edges are those of a dielectric-dependent hybrid, which is PBE0 with its share of exact exchange set once to the inverse of the layer's electronic permittivity in r²SCAN. r²SCAN adds the shifts from a finer k-mesh and from spin–orbit coupling. The potentials at the atoms of an r²SCAN superlattice line up the two layers, whose middles are held while the interfaces relax, and the barriers are the mean of its two interfaces'."}, "check_against_measurements": {"summary": "The barrier for holes was compared with five measured junctions (Schafranek et al., 2011; Treske et al., 2015; Baniecki et al., 2017; Kim et al., 2019; Hoffmann et al., 2026), which are too few for a verdict. Two of the five are photoemission values that their authors think 0.3 and 0.4 eV too small, and two more junctions were left out since laboratories disagree. Its mean error was 0.58 eV in a value, more than the measured values' mean size of 0.34 eV, and 0.43 eV in a change between two junctions, which beats predicting no change (0.73 eV) only through one of the five. Two barriers calculated as 1.1 eV were measured as 0.16 and 0.30 eV, and one calculated as −0.54 eV as 0.15 eV. HSE06, which hadn't been chosen beforehand, did better on the same five, with 0.37 eV in a value and 0.16 eV in a change. The barrier for electrons did worse than predicting no change, with a mean error of 1.2 eV on six junctions, whose values were derived from valence offsets and gaps, or from tunnelling fits that their authors call underestimates (Kim et al., 2017 and 2019; Cho et al., 2021). Alloys and the gaps are unchecked.", "properties": {"barrier for holes": {"bar": "missed, with too few cases, an error in a change of 0.43 eV, against a bar of 0.35 and 0.73 for predicting no change, and an error in a value of 0.58 eV, against a bar of 0.17", "least_change_taken_as_resolved": "0.75 eV"}}, "failed": {"barrier for electrons": "an error in a change of 0.83 eV, against a bar of 0.13 and 0.27 for predicting no change"}}, "warnings": "An alloy is one small ordered cell, the interfaces are undoped, and the atoms don't vibrate. Whether a layer could be grown, or would relax its strain, separate or take another structure, is untested. Each bulk layer keeps a centre of inversion, so a ferroelectric is calculated unpolarised. The superlattice's free planes can polarise. In five junctions with a titanate, barring their moves in the plane changed the r²SCAN line-up by up to 0.05 eV. Relaxed in the DFT code's r²SCAN, eleven alloys' lattice constants lay from 0.1% below to 0.8% above the interpolated ones, so an alloy's strains can be out by that much. Two B cations in equal amounts are in rock-salt order, whose gap may be far from a random alloy's. The layers share an AO plane at one interface and a BO₂ plane at the other, and the barriers are the mean of the two. Those planes leave no charge even where the cations' valences differ, so any electron gas is left out.", "definitions": "The barrier for electrons is the second layer's conduction edge less the first's, and that for holes is the first's valence edge less the second's. Of the four methods, the last is the result, and the only one that the check against measurements speaks of. The substrate only sets the lattice in the plane. Strain is positive under tension, against a lattice that in an alloy is interpolated linearly between calculated ones.", "barriers_from_the_first_layer_into_the_second_eV": {"r²SCAN": {"electrons": 2.283, "holes": 0.62}, "HSE06": {"electrons": 2.464, "holes": 0.84}, "dielectric-dependent hybrid": {"electrons": 2.552, "holes": 0.965}, "that hybrid with spin–orbit coupling": {"electrons": 2.566, "holes": 0.968}}, "calculated_alignment": "straddling (type I)", "layers": [{"material": "Sr₀.₅Pb₀.₅SnO₃", "is_an_ordered_model_of_an_alloy": true, "strains_along_the_cell_vectors_in_the_plane_percent": [0.0, 0.0], "principal_strains_in_the_plane_percent": [-0.0, -0.0], "strain_along_the_growth_percent": -0.04, "mean_bonds_A": {"Sn–O": 2.064}, "mean_B_O_B_angles_degrees": {"in the plane": 159.1, "across the plane": 158.7}, "electronic_permittivity_r2scan": 4.73, "share_of_exact_exchange": 0.211, "orbitals_of_the_edges_r2scan": {"valence": {"O 2p": 0.749, "Sn 5p": 0.009, "Pb 6s": 0.234}, "conduction": {"O 2s": 0.147, "O 2p": 0.262, "Sn 5s": 0.53, "Sr 5s": 0.016, "Pb 6s": 0.041}}, "gap_eV": {"r²SCAN": 2.227, "HSE06": 2.91, "dielectric-dependent hybrid": 3.304, "that hybrid with spin–orbit coupling": 3.29}, "structure_before_relaxing_A": {"symbols": ["O", "O", "O", "O", "O", "O", "O", "O", "O", "O", "O", "O", "Sn", "Sn", "Sn", "Sn", "Sr", "Pb", "Sr", "Pb"], "cell": [[5.741, 0.0, 0.0], [0.0, 5.741, 0.0], [0.0, 0.0, 8.119]], "positions": [[1.291725, 1.578775, -0.202975], [4.162225, 1.291725, 0.202975], [1.578775, 4.449275, -0.202975], [4.449275, 4.162225, 0.202975], [0.28705, 0.0, 2.02975], [2.58345, 2.8705, 2.02975], [1.291725, 1.578775, 4.262475], [4.162225, 1.291725, 3.856525], [1.578775, 4.449275, 4.262475], [4.449275, 4.162225, 3.856525], [-0.28705, 0.0, 6.08925], [3.15755, 2.8705, 6.08925], [0.0, 0.0, 0.0], [2.8705, 2.8705, 0.0], [0.0, 0.0, 4.0595], [2.8705, 2.8705, 4.0595], [2.8705, 0.0, 2.02975], [0.0, 2.8705, 2.02975], [2.8705, 0.0, 6.08925], [0.0, 2.8705, 6.08925]]}, "structure_after_relaxing_A": {"symbols": ["O", "O", "O", "O", "O", "O", "O", "O", "O", "O", "O", "O", "Sn", "Sn", "Sn", "Sn", "Sr", "Pb", "Sr", "Pb"], "cell": [[5.741, 0.0, 0.0], [0.0, 5.741, 0.0], [0.0, 0.0, 8.115604]], "positions": [[1.287262, 1.582371, 7.800512], [4.112065, 1.24575, 0.253524], [1.628935, 4.49525, 7.86208], [4.453738, 4.158629, 0.315092], [0.378753, 0.066716, 2.028901], [2.495457, 2.912011, 2.028901], [1.287262, 1.582371, 4.372894], [4.112065, 1.24575, 3.804278], [1.628935, 4.49525, 4.311326], [4.453738, 4.158629, 3.74271], [5.362247, -0.066716, 6.086703], [3.245543, 2.828989, 6.086703], [0.0, 0.0, -0.0], [2.8705, 2.8705, -0.0], [0.0, 0.0, 4.057802], [2.8705, 2.8705, 4.057802], [2.8963, -0.130599, 2.028901], [-0.04305, 2.775096, 2.028901], [2.8447, 0.130599, 6.086703], [0.04305, 2.965904, 6.086703]]}}, {"material": "BaZr₀.₅Sn₀.₅O₃", "is_an_ordered_model_of_an_alloy": true, "strains_along_the_cell_vectors_in_the_plane_percent": [-2.61, -2.61], "principal_strains_in_the_plane_percent": [-2.61, -2.61], "strain_along_the_growth_percent": 1.73, "mean_bonds_A": {"Zr–O": 2.075, "Sn–O": 2.05}, "mean_B_O_B_angles_degrees": {"in the plane": 172.8, "across the plane": 180.0}, "electronic_permittivity_r2scan": 4.26, "share_of_exact_exchange": 0.235, "orbitals_of_the_edges_r2scan": {"valence": {"O 2p": 0.995}, "conduction": {"O 2s": 0.17, "O 2p": 0.11, "Zr 5s": 0.011, "Zr 4d": 0.309, "Sn 5s": 0.393, "Ba 5p": 0.006}}, "gap_eV": {"r²SCAN": 5.13, "HSE06": 6.214, "dielectric-dependent hybrid": 6.822, "that hybrid with spin–orbit coupling": 6.825}, "structure_before_relaxing_A": {"symbols": ["O", "O", "O", "O", "O", "O", "O", "O", "O", "O", "O", "O", "Zr", "Sn", "Sn", "Zr", "Ba", "Ba", "Ba", "Ba"], "cell": [[5.741, 0.0, 0.0], [0.0, 5.741, 0.0], [0.0, 0.0, 8.469455]], "positions": [[1.291725, 1.578775, -0.211756], [4.162225, 1.291725, 0.211756], [1.578775, 4.449275, -0.211756], [4.449275, 4.162225, 0.211756], [0.287023, 0.0, 2.117364], [2.583477, 2.8705, 2.117364], [1.578775, 1.291725, 4.446484], [4.449275, 1.578775, 4.022971], [1.291725, 4.162225, 4.446484], [4.162225, 4.449275, 4.022971], [-0.287023, 0.0, 6.352091], [3.157523, 2.8705, 6.352091], [0.0, 0.0, 0.0], [2.8705, 2.8705, 0.0], [0.0, 0.0, 4.234727], [2.8705, 2.8705, 4.234727], [2.8705, 0.0, 2.117364], [0.0, 2.8705, 2.117364], [2.8705, 0.0, 6.352091], [0.0, 2.8705, 6.352091]]}, "structure_after_relaxing_A": {"symbols": ["O", "O", "O", "O", "O", "O", "O", "O", "O", "O", "O", "O", "Zr", "Sn", "Sn", "Zr", "Ba", "Ba", "Ba", "Ba"], "cell": [[5.741, 0.0, 0.0], [0.0, 5.741, 0.0], [4.9e-05, -6.9e-05, 8.480528]], "positions": [[1.355947, 1.53567, 8.480295], [4.205263, 1.355902, 0.000202], [1.535786, 4.385029, 8.480326], [4.385101, 4.205261, 0.000233], [0.000267, -2.4e-05, 2.126908], [2.870258, 2.87049, 2.113357], [1.514626, 1.334727, 4.240497], [4.406262, 1.514563, 4.240062], [1.334787, 4.226368, 4.240467], [4.226423, 4.406205, 4.240031], [5.740782, -4.4e-05, 6.353621], [2.870791, 2.870441, 6.367172], [0.0, 0.0, 0.0], [2.8705, 2.8705, 0.0], [2.4e-05, -3.4e-05, 4.240264], [2.870524, 2.870466, 4.240264], [2.870538, -2.3e-05, 2.120128], [-1.3e-05, 2.870489, 2.120136], [2.870511, -4.5e-05, 6.3604], [6.2e-05, 2.870442, 6.360393]]}}], "superlattice": {"thicknesses_A": {"BaZr₀.₅Sn₀.₅O₃": 23.3, "Sr₀.₅Pb₀.₅SnO₃": 26.4}, "atoms_held": [1, 3, 6, 8, 11, 14, 17, 20, 23, 26, 29, 31, 34, 36, 39, 42, 45, 48, 51, 53, 56, 59, 63, 66, 70, 73, 76, 79, 82, 85, 89, 92, 95, 98, 102, 105, 108, 111, 115, 118], "structure_before_relaxing_A": {"symbols": ["O", "O", "O", "O", "O", "O", "O", "O", "O", "O", "O", "O", "O", "O", "O", "O", "O", "O", "O", "O", "O", "O", "O", "O", "O", "O", "O", "O", "O", "O", "O", "O", "O", "Zr", "Zr", "Zr", "Sn", "Sn", "Sn", "Sn", "Sn", "Zr", "Zr", "Zr", "Ba", "Ba", "Ba", "Ba", "Ba", "Ba", "Ba", "Ba", "Ba", "Ba", "Ba", "O", "O", "O", "O", "O", "O", "O", "O", "O", "O", "O", "O", "O", "O", "O", "O", "O", "O", "O", "O", "O", "O", "O", "O", "O", "O", "O", "O", "O", "O", "O", "O", "O", "O", "O", "O", "O", "O", "O", "Sn", "Sn", "Sn", "Sn", "Sn", "Sn", "Sn", "Sn", "Sn", "Sn", "Sn", "Sn", "Sn", "Sr", "Sr", "Sr", "Pb", "Pb", "Pb", "Sr", "Sr", "Sr", "Sr", "Pb", "Pb", "Pb"], "cell": [[5.741, 0.0, 0.0], [0.0, 5.741, 0.0], [0.000135, -0.00019, 49.697165]], "positions": [[1.356033, 1.535549, 49.696932], [1.355947, 1.53567, 8.480295], [1.355996, 1.535601, 16.960823], [4.205312, 1.355833, 8.48073], [4.205361, 1.355764, 16.961258], [1.535872, 4.384908, 49.696963], [1.535786, 4.385029, 8.480326], [1.535835, 4.38496, 16.960854], [4.38515, 4.205192, 8.480761], [4.385199, 4.205123, 16.961289], [0.000267, 5.740976, 2.126908], [0.000316, 5.740907, 10.607436], [0.000365, 5.740838, 19.087964], [2.870258, 2.87049, 2.113357], [2.870307, 2.870421, 10.593885], [2.870356, 2.870352, 19.074413], [1.514626, 1.334727, 4.240497], [1.514675, 1.334658, 12.721025], [1.514724, 1.334589, 21.201553], [4.406262, 1.514563, 4.240062], [4.406311, 1.514494, 12.72059], [4.40636, 1.514425, 21.201118], [1.334787, 4.226368, 4.240467], [1.334836, 4.226299, 12.720995], [1.334885, 4.22623, 21.201523], [4.226423, 4.406205, 4.240031], [4.226472, 4.406136, 12.720559], [4.226521, 4.406067, 21.201087], [5.740782, 5.740956, 6.353621], [5.740831, 5.740887, 14.834149], [2.870791, 2.870441, 6.367172], [2.87084, 2.870372, 14.8477], [2.870889, 2.870303, 23.328228], [0.0, -0.0, -0.0], [4.9e-05, 5.740931, 8.480528], [9.8e-05, 5.740862, 16.961056], [2.870549, 2.870431, 8.480528], [2.870598, 2.870362, 16.961056], [2.4e-05, 5.740966, 4.240264], [7.3e-05, 5.740897, 12.720792], [0.000122, 5.740828, 21.20132], [2.870524, 2.870466, 4.240264], [2.870573, 2.870397, 12.720792], [2.870622, 2.870328, 21.20132], [2.870538, 5.740977, 2.120128], [2.870587, 5.740908, 10.600656], [2.870636, 5.740839, 19.081184], [5.740987, 2.870489, 2.120136], [3.6e-05, 2.87042, 10.600664], [8.5e-05, 2.870351, 19.081192], [2.870511, 5.740955, 6.3604], [2.87056, 5.740886, 14.840928], [6.2e-05, 2.870442, 6.360393], [0.000111, 2.870373, 14.840921], [0.00016, 2.870304, 23.321449], [1.287397, 1.582181, 25.035261], [1.287397, 1.582181, 33.150865], [1.287397, 1.582181, 41.266469], [4.1122, 1.24556, 25.603877], [4.1122, 1.24556, 33.719481], [4.1122, 1.24556, 41.835085], [4.112065, 1.24575, 0.253524], [1.62907, 4.49506, 25.096829], [1.62907, 4.49506, 33.212433], [1.62907, 4.49506, 41.328037], [4.453873, 4.158439, 25.665445], [4.453873, 4.158439, 33.781049], [4.453873, 4.158439, 41.896653], [4.453738, 4.158629, 0.315092], [0.378888, 0.066526, 27.379254], [0.378888, 0.066526, 35.494858], [0.378888, 0.066526, 43.610462], [2.495592, 2.911821, 27.379254], [2.495592, 2.911821, 35.494858], [2.495592, 2.911821, 43.610462], [1.287397, 1.582181, 29.723247], [1.287397, 1.582181, 37.838851], [1.287397, 1.582181, 45.954455], [4.1122, 1.24556, 29.154631], [4.1122, 1.24556, 37.270235], [4.1122, 1.24556, 45.385839], [1.62907, 4.49506, 29.661679], [1.62907, 4.49506, 37.777283], [1.62907, 4.49506, 45.892887], [4.453873, 4.158439, 29.093063], [4.453873, 4.158439, 37.208667], [4.453873, 4.158439, 45.324271], [5.362382, 5.674094, 23.321452], [5.362382, 5.674094, 31.437056], [5.362382, 5.674094, 39.55266], [5.362382, 5.674094, 47.668264], [3.245678, 2.828799, 31.437056], [3.245678, 2.828799, 39.55266], [3.245678, 2.828799, 47.668264], [0.000135, 5.74081, 25.350353], [0.000135, 5.74081, 33.465957], [0.000135, 5.74081, 41.581561], [2.870635, 2.87031, 25.350353], [2.870635, 2.87031, 33.465957], [2.870635, 2.87031, 41.581561], [2.8705, 2.8705, 0.0], [0.000135, 5.74081, 29.408155], [0.000135, 5.74081, 37.523759], [0.000135, 5.74081, 45.639363], [2.870635, 2.87031, 29.408155], [2.870635, 2.87031, 37.523759], [2.870635, 2.87031, 45.639363], [2.896435, 5.610211, 27.379254], [2.896435, 5.610211, 35.494858], [2.896435, 5.610211, 43.610462], [5.698085, 2.774906, 27.379254], [5.698085, 2.774906, 35.494858], [5.698085, 2.774906, 43.610462], [2.844835, 0.130409, 23.321452], [2.844835, 0.130409, 31.437056], [2.844835, 0.130409, 39.55266], [2.844835, 0.130409, 47.668264], [0.043185, 2.965714, 31.437056], [0.043185, 2.965714, 39.55266], [0.043185, 2.965714, 47.668264]]}, "structure_after_relaxing_A": {"symbols": ["O", "O", "O", "O", "O", "O", "O", "O", "O", "O", "O", "O", "O", "O", "O", "O", "O", "O", "O", "O", "O", "O", "O", "O", "O", "O", "O", "O", "O", "O", "O", "O", "O", "Zr", "Zr", "Zr", "Sn", "Sn", "Sn", "Sn", "Sn", "Zr", "Zr", "Zr", "Ba", "Ba", "Ba", "Ba", "Ba", "Ba", "Ba", "Ba", "Ba", "Ba", "Ba", "O", "O", "O", "O", "O", "O", "O", "O", "O", "O", "O", "O", "O", "O", "O", "O", "O", "O", "O", "O", "O", "O", "O", "O", "O", "O", "O", "O", "O", "O", "O", "O", "O", "O", "O", "O", "O", "O", "O", "Sn", "Sn", "Sn", "Sn", "Sn", "Sn", "Sn", "Sn", "Sn", "Sn", "Sn", "Sn", "Sn", "Sr", "Sr", "Sr", "Pb", "Pb", "Pb", "Sr", "Sr", "Sr", "Sr", "Pb", "Pb", "Pb"], "cell": [[5.741, 0.0, 0.0], [0.0, 5.741, 0.0], [0.000135, -0.00019, 49.697165]], "positions": [[1.328956, 1.58996, 49.572341], [1.355947, 1.53567, 8.480295], [1.350693, 1.540033, 16.940223], [4.205312, 1.355833, 8.48073], [4.205076, 1.359676, 16.973426], [1.619895, 4.480307, 49.589914], [1.535786, 4.385029, 8.480326], [1.535031, 4.388436, 16.942069], [4.38515, 4.205192, 8.480761], [4.381557, 4.208088, 16.979374], [0.086254, 5.761905, 2.142999], [0.000316, 5.740907, 10.607436], [0.048045, 5.743165, 19.087944], [2.772908, 2.87681, 2.129013], [2.870307, 2.870421, 10.593885], [2.818578, 2.862857, 19.072011], [1.512231, 1.341862, 4.299184], [1.514675, 1.334658, 12.721025], [1.577445, 1.261493, 21.317413], [4.398281, 1.508434, 4.220037], [4.406311, 1.514494, 12.72059], [4.457924, 1.567828, 21.114798], [1.339735, 4.232791, 4.290921], [1.334836, 4.226299, 12.720995], [1.289463, 4.18511, 21.245603], [4.238637, 4.39799, 4.214357], [4.226472, 4.406136, 12.720559], [4.154285, 4.472828, 21.151411], [5.718572, 5.741443, 6.360372], [5.740831, 5.740887, 14.834149], [2.889764, 2.874879, 6.374511], [2.87084, 2.870372, 14.8477], [3.010416, 2.847062, 23.292777], [-0.011287, 0.025149, 0.018778], [4.9e-05, 5.740931, 8.480528], [0.003488, 5.743765, 16.958628], [2.870549, 2.870431, 8.480528], [2.865345, 2.871901, 16.958019], [0.006169, 5.744378, 4.251275], [7.3e-05, 5.740897, 12.720792], [-0.008279, 5.741736, 21.199379], [2.863388, 2.873191, 4.253122], [2.870573, 2.870397, 12.720792], [2.87739, 2.872147, 21.195013], [2.880607, 5.74141, 2.145436], [2.870587, 5.740908, 10.600656], [2.870343, 5.746641, 19.080533], [5.738586, 2.871392, 2.147486], [3.6e-05, 2.87042, 10.600664], [-0.005359, 2.879684, 19.06273], [2.87204, 5.740418, 6.366747], [2.87056, 5.740886, 14.840928], [1.6e-05, 2.869688, 6.366611], [0.000111, 2.870373, 14.840921], [0.004456, 2.877939, 23.279667], [1.293356, 1.562075, 25.17421], [1.287397, 1.582181, 33.150865], [1.286431, 1.583817, 41.268606], [4.109527, 1.209084, 25.489278], [4.1122, 1.24556, 33.719481], [4.108598, 1.24493, 41.8277], [4.141075, 1.307837, 0.127926], [1.658964, 4.498819, 25.135843], [1.62907, 4.49506, 33.212433], [1.626706, 4.494988, 41.327591], [4.481372, 4.116771, 25.561655], [4.453873, 4.158439, 33.781049], [4.451209, 4.162392, 41.892322], [4.443944, 4.168433, 0.170183], [0.333107, 0.034855, 27.38419], [0.378888, 0.066526, 35.494858], [0.364103, 0.073359, 43.59863], [2.529103, 2.917744, 27.381534], [2.495592, 2.911821, 35.494858], [2.50482, 2.919278, 43.603168], [1.262371, 1.599937, 29.685653], [1.287397, 1.582181, 37.838851], [1.243841, 1.628574, 45.915302], [4.085497, 1.213159, 29.165401], [4.1122, 1.24556, 37.270235], [4.074172, 1.211004, 45.42092], [1.64167, 4.501068, 29.650581], [1.62907, 4.49506, 37.777283], [1.676969, 4.545065, 45.84839], [4.477211, 4.126995, 29.116792], [4.453873, 4.158439, 37.208667], [4.507504, 4.105939, 45.373427], [5.514791, 5.718821, 23.290649], [5.367983, 5.668967, 31.439044], [5.362382, 5.674094, 39.55266], [5.453535, 5.663184, 47.640337], [3.2413, 2.817686, 31.438537], [3.245678, 2.828799, 39.55266], [3.206107, 2.854521, 47.65433], [0.022353, 5.716877, 25.345065], [0.000135, 5.74081, 33.465957], [-0.003808, 5.741206, 41.573528], [2.868524, 2.846531, 25.347578], [2.870635, 2.87031, 33.465957], [2.873635, 2.871509, 41.576307], [2.879136, 2.897055, 0.026046], [-0.007717, 5.73131, 29.410756], [0.000135, 5.74081, 37.523759], [0.009927, 5.74797, 45.620095], [2.881418, 2.86669, 29.410366], [2.870635, 2.87031, 37.523759], [2.855867, 2.87076, 45.631715], [2.89064, 5.610553, 27.344924], [2.896435, 5.610211, 35.494858], [2.894235, 5.605888, 43.607222], [5.755058, 2.756409, 27.378261], [5.698085, 2.774906, 35.494858], [5.715153, 2.768727, 43.604847], [2.892285, 0.030452, 23.283429], [2.842951, 0.132165, 31.432877], [2.844835, 0.130409, 39.55266], [2.864073, 0.126524, 47.679119], [0.038975, 2.971133, 31.430602], [0.043185, 2.965714, 39.55266], [-0.052241, 3.005707, 47.656836]]}}, "run_times": ["r²SCAN relaxation of a strained layer in the DFT code, 4 runs (20 atoms): 38 to 153 s each on 16 vCPUs (Intel Xeon).", "r²SCAN bands and permittivity of a strained layer in the DFT code, 2 runs (20 atoms): 144 to 159 s each on 16 vCPUs (Intel Xeon).", "r²SCAN, HSE06, dielectric-dependent hybrid and spin–orbit levels of a strained layer in the DFT code, 2 runs (20 atoms): 219 to 289 s each on 16 vCPUs (Intel Xeon).", "r²SCAN relaxation of the superlattice (120 atoms): 274 s on 16 vCPUs (Intel Xeon)."]}